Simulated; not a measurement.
{"formula": "ZrSnTe", "space_group": "P4/nmm", "property": "core-level shift in X-ray photoemission", "of": {"line": "Te 3d", "reference": "NiTe₂, in space group 164"}, "method": {"name": "r²SCAN without spin–orbit coupling, with a core electron lifted to the Fermi level on one atom in a supercell of 48 atoms, and the valence electrons relaxed (ΔSCF). Our own script subtracts the reference crystal's result", "program": "VASP 6.6.1", "known_error": "In our tests on 43 lines of metals it missed the measured shifts by 0.3 eV on average, and Pd's and Pt's in intermetallics were about 0.6 too high."}, "notes": ["A positive shift is a higher binding energy than the reference's. The initial-state part is from the level's depth in the ground state, and the screening part is positive where the hole is screened less well than in the reference. Satellites, vibrations and surfaces are left out.", "The level's depth is from the crystal's own cell, and the screening part from two runs of the supercell with the same settings, with the hole and without. There the hole's atom is a species of its own, and the others may have softer PAW files.", "The reference was calculated at its measured structure."], "values": {"binding_energy_from_the_fermi_level_eV": 573.04, "binding_energy_shift_eV": 0.42, "initial_state_part_eV": -0.11, "screening_part_eV": 0.54, "counted_from": "the Fermi level", "reference_counted_from": "the Fermi level"}, "structure": {"origin_choice": 2, "cell": {"a": 4.095, "c": 8.785}, "sites": [["Zr", "2c", 0.25, 0.25, 0.2635], ["Sn", "2a", 0.75, 0.25, 0], ["Te", "2c", 0.25, 0.25, 0.6198]], "relaxed_in": "r²SCAN", "starting_structure": "a calculated one from the Materials Project"}, "ground_state": {"method": "r²SCAN", "program": "our DFT code", "energy_above_hull_meV_per_atom": 0, "magnetic_order": "none"}, "run_times": {"this_property": ["VASP, r²SCAN ground state with its core levels, 2 runs: 40 s (6 atoms, 576 k-points) and 87 s (3 atoms, 3,757 k-points) on 16 vCPUs (AMD EPYC).", "VASP, r²SCAN ΔSCF core-level binding energy from a ground state and a core-hole run, 2 runs: 4.6 min (48 atoms, 3×3×3 k-mesh) and 10 min (54 atoms, 25 k-points) on 16 vCPUs.", "Together these used 4.5 vCPU-hours.", "Its runs, timed or not, include those on its reference."]}}